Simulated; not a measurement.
{"formula": "Cu2ZnGeS4", "space_group": "Pmn2_1", "property": "point defect", "of": {"defect": "Cu vacancy"}, "method": {"name": "r²SCAN supercell at one k-point, searched from several starting structures in PBEsol, corrected for its size, and set against HSE06's band edges", "program": "VASP 6.6.1, with our DFT code for the band edges and the permittivity, and pydefect 0.10.1 for the correction", "known_error": "This sort of defect wasn't checked systematically, but donors' levels deeper than 0.1 eV were 0.4 eV from measured ones on average, and anion vacancies' 0.6 eV; formation energies were 0.5 eV off for Schottky and Frenkel pairs, nearly all in halides, and a like calculation of neutral oxygen vacancies was 0.8 eV off."}, "notes": ["Charges from +1 to −1 were calculated, in a supercell of 64 atoms whose images lie 11.6 Å apart. There, at one mean-value k-point, away from Γ, VASP relaxed six defect structures with PBEsol, and then, with r²SCAN, the best at each charge that the defect held. A relaxation stops, often at its first step in the second functional, once it is predicted to gain under 4 meV more in the first or 8 meV in the second, and that gain is counted. One that runs out of steps may have up to 50 meV left. The size correction (after Kumagai and Oba) uses a static permittivity of 9.3 to 10.2 by axis.", "The remaining notes are on the crystal's structure and ground state.", "A real form can lie above another if it is made at high pressure or temperature. DFT can also misrank two forms, as r²SCAN puts rutile above anatase, and hcp Co above bcc.", "r²SCAN puts Cu's and Ag's filled d levels too high, so such a compound's gap is typically 0.6 to 1.1 eV too narrow, and can close."], "caution": "The crystal's structure or ground state is in some doubt; see the notes after the results.", "values": {"host_band_gap_eV": 1.77, "stable_charges": [0, -1], "transition_levels": [{"charges": "0/-1", "above_valence_band_eV": 0.09, "below_conduction_band_eV": 1.68, "kind": "shallow acceptor"}], "formation_energy_with_fermi_level_at_valence_band_top_eV": {"0": 0.9, "-1": 0.99}, "formation_energy_with_fermi_level_in_mid_gap_eV": 0.1, "growth_for_these_energies": {"favours_the_defect": "most", "chemical_potentials_from_elements_at_0_K_eV": {"Cu": -0.36}, "in_equilibrium_with": ["solid GeS₂ from the Materials Project", "solid ZnS from the Materials Project", "solid Cu₅Ge₂S₇ (structure by analogy)"]}, "opposite_growth": {"chemical_potentials_from_elements_at_0_K_eV": {"Cu": -0.34}, "in_equilibrium_with": ["elemental Ge", "solid ZnS from the Materials Project", "solid Cu₅Ge₂S₇ (structure by analogy)"], "adds_to_formation_energy_eV": 0.03}}, "structure": {"cell": {"a": 7.414, "b": 6.482, "c": 6.17}, "sites": [["Cu", "4b", 0.2492, 0.17, 0], ["Zn", "2a", 0, 0.3437, 0.4924], ["Ge", "2a", 0, 0.6672, 0.9924], ["S", "2a", 0, 0.341, 0.8723], ["S", "2a", 0, 0.678, 0.3571], ["S", "4b", 0.2441, 0.8379, 0.8686]], "relaxed_in": "r²SCAN", "starting_structure": "a calculated one from the Materials Project"}, "ground_state": {"method": "r²SCAN", "program": "our DFT code", "energy_above_hull_meV_per_atom": 6, "magnetic_order": "none"}, "notes_on_the_results": {"notes": ["Aligned by the mean electrostatic potential, HSE06's valence-band top lies 0.67 eV below r²SCAN's, and its conduction-band bottom 0.17 eV above r²SCAN's, whose gap is 0.93 eV with the supercell's settings. Unless it is said below, a deep level stays put while those edges move, so its depth changes by that edge's shift.", "The level (0/−1) is shallow: no deeper state of its hole was found by a search that began in PBEsol, and a hydrogen-like model with a calculated band mass of 0.64 free-electron masses binds it by roughly 0.091 eV.", "At a charge of −1, its 4 nearest S (at first 2.28 to 2.30 Å away) move about 0.05 Å inwards.", "With the Fermi level less than 0.78 eV below the conduction-band bottom its energy is below zero, so it would form until it had pushed the Fermi level back.", "The remaining notes are on the crystal's structure and ground state.", "The crystal lies 6 meV per atom above another structure of this formula, one from our own calculations in space group I-4."]}, "run_times": {"this_property": ["Our DFT code, r²SCAN single point (16 atoms, 36 k-points): 16 s on 4 vCPUs (AMD EPYC).", "Our DFT code, HSE06 single point with band energies (16 atoms, 54 k-points, bands at 1 k-point): 2.0 min on 16 vCPUs (AMD EPYC).", "Our DFT code, r²SCAN single point with band energies (16 atoms, 64 k-points, bands at 4 k-points): 22 s on 4 vCPUs (AMD EPYC).", "Our DFT code, r²SCAN DFPT Γ-point phonons, permittivity and Born charges with their ground state (16 atoms, 96 k-points, 294-point k-mesh for the density and further k-points of its own for the field's response): 3.4 min on 16 vCPUs (AMD EPYC).", "pydefect, finite-size charge corrections, 5 runs: 2 to 3 s each on 4 vCPUs, summing to 14 s.", "Its runs, timed or not, include those on the perfect crystal, and any on an element, but not those behind its hull of competing phases."]}}